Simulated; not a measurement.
{"formula": "BaZnOS", "space_group": "Cmcm", "property": "the gap in a hybrid made for molecules, with unscreened exchange at long range", "method": {"name": "a long-range corrected hybrid, starting from the crystal as relaxed in r²SCAN", "program": "dft", "settings": {"hybrid": "CAM-B3LYP"}, "run_in": "CAM-B3LYP", "as_run": ["The DFT code calculated the crystal as relaxed in r²SCAN, with no atom moved, in CAM-B3LYP, which has 19% exact exchange at short range and 65% at long range, with parameters fitted to molecules."], "in_general": "CAM-B3LYP (Yanai et al., 2004) and LC-ωPBE (Vydrov and Scuseria, 2006) lack a crystal's screening. Spin–orbit coupling and zero-point motion are left out. Allowing for those, in our tests CAM-B3LYP's gaps were 1 to 3 eV too wide in semiconductors and main-group oxides, and LC-ωPBE's 4 to 5, reaching 5 and 7 with partly filled d shells. CAM-B3LYP was within about 1 eV in alkali halides and alkaline-earth fluorides. The DFT code gives the levels and the moments. Our own scripts find the band edges, taking levels between the k-mesh's points from a like hybrid of shorter range."}, "notes": ["The DFT code calculated the crystal as relaxed in r²SCAN, with no atom moved, in CAM-B3LYP, which has 19% exact exchange at short range and 65% at long range, with parameters fitted to molecules."], "values": {"band_gap_by_CAM-B3LYP_in_eV": 6.36}, "structure": {"cell": {"a": 3.954, "b": 12.904, "c": 6.124}, "sites": [["Ba", "4c", 0, 0.3926, 0.25], ["Zn", "4c", 0, 0.0971, 0.25], ["O", "4a", 0, 0, 0], ["S", "4c", 0, 0.6918, 0.25]], "relaxed_in": "r²SCAN", "starting_structure": "a measured one from the Crystallography Open Database"}, "notes_on_the_results": {"notes": ["Band gap (CAM-B3LYP): 6.36 eV, indirect, from Γ to the zone-boundary point k = (0, 1, 0). The least direct gap is 6.61 eV, at Γ. r²SCAN's own gap is 2.69 eV, and its least direct gap is 2.97 eV. Here k is in the reciprocal axes of the conventional cell."]}, "run_times": {"this_calculation": ["CAM-B3LYP single point (8 atoms, 72 k-points): 54 s on 16 vCPUs (Intel Xeon)."]}}